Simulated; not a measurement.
{"formula": "Li3AlF6", "space_group": "Pna2_1", "property": "dielectric response", "method": {"name": "r²SCAN perturbation theory, at 0 K", "program": "dft", "known_error": "In our tests against measurements, in r²SCAN, electronic permittivities of main-group and closed-shell compounds were typically 4% too high (65 crystals), and static ones under 20 were 4% off (85, mostly measured at room temperature)."}, "notes": ["The indices and the reflectance, at normal incidence, hold well below the gap and above the vibrations, and the polarisability is by Clausius and Mossotti's relation. A single permittivity is a mean over directions, and the single index and the reflectance follow from the mean electronic permittivity. The principal indices are listed lowest first, and the birefringence is their spread.", "Tensors have x along a and y in the plane of a and b, and a Born tensor is that of the atom at its site's listed position, with a row for each direction of the field. An element's sites are numbered in the structure's order.", "The listed frequencies are harmonic, at Γ and transverse, with each degenerate set given once. Stability away from Γ wasn't calculated.", "The static permittivity is for a cell that keeps its shape, so it leaves out any part from a piezoelectric strain.", "The remaining notes are on the crystal's structure and ground state.", "The gap of a halide in r²SCAN is typically 25 to 35% too narrow, by our tests."], "values": {"static_permittivity": 7.2, "electronic_permittivity": 1.93, "ionic_permittivity": 5.27, "refractive_index": 1.39, "principal_refractive_indices": [1.385, 1.391, 1.394], "birefringence": 0.009, "reflectance_below_the_gap": 0.027, "electronic_polarisability_Å3_per_formula_unit": 5.3, "static_permittivity_tensor": [[6.77, 0, 0], [0, 7.66, 0], [0, 0, 7.18]], "electronic_permittivity_tensor": [[1.92, 0, 0], [0, 1.93, 0], [0, 0, 1.94]], "born_charges_e": [{"site": "Li1", "mean": 1.07, "tensor": [[1.05, 0.02, -0.02], [0.01, 1.08, 0], [0, 0.01, 1.06]]}, {"site": "Li2", "mean": 1.07, "tensor": [[1.12, 0.01, 0.01], [0.01, 1.03, 0.01], [-0.01, 0, 1.08]]}, {"site": "Li3", "mean": 1.05, "tensor": [[1.0, 0.01, -0.03], [0.01, 1.06, 0], [-0.01, 0.01, 1.1]]}, {"site": "Al", "mean": 2.77, "tensor": [[2.67, -0.05, -0.02], [-0.05, 2.8, -0.01], [-0.01, 0.03, 2.85]]}, {"site": "F1", "mean": -1.01, "tensor": [[-1.02, 0.17, 0.09], [0.18, -1.02, -0.07], [0.09, -0.08, -0.99]]}, {"site": "F2", "mean": -0.99, "tensor": [[-0.96, 0.05, -0.17], [0.04, -0.9, 0.02], [-0.17, 0.02, -1.12]]}, {"site": "F3", "mean": -0.98, "tensor": [[-0.94, -0.21, 0.01], [-0.21, -1.05, 0.1], [0.02, 0.11, -0.94]]}, {"site": "F4", "mean": -0.99, "tensor": [[-0.94, -0.16, 0.01], [-0.16, -1.1, 0.07], [0.02, 0.08, -0.93]]}, {"site": "F5", "mean": -0.99, "tensor": [[-0.96, 0.07, -0.17], [0.08, -0.91, 0.02], [-0.17, 0.01, -1.1]]}, {"site": "F6", "mean": -1.0, "tensor": [[-1.01, 0.22, 0.1], [0.22, -0.99, -0.11], [0.09, -0.1, -1.0]]}], "infrared_active_frequencies_cm-1": [85, 86, 101, 108, 112, 132, 138, 147, 150, 160, 173, 175, 187, 190, 208, 211, 214, 221, 224, 227, 235, 242, 246, 253, 257, 266, 272, 281, 281, 284, 290, 291, 298, 301, 303, 313, 320, 320, 321, 329, 335, 338, 349, 351, 360, 363, 364, 365, 373, 374, 378, 383, 385, 387, 389, 401, 407, 413, 419, 422, 423, 429, 435, 445, 450, 459, 463, 464, 475, 481, 488, 499, 509, 520, 547, 560, 570, 574, 585, 597, 604, 617, 617, 621, 627, 641, 694], "permittivity_that_each_adds": [0.06, 0.14, 0.0, 0.01, 0.17, 0.18, 0.0, 0.0, 0.07, 0.04, 0.0, 0.09, 0.0, 0.01, 0.18, 0.04, 0.06, 0.15, 0.01, 0.26, 0.03, 0.07, 0.0, 0.01, 0.03, 0.22, 0.61, 0.2, 0.07, 0.03, 0.15, 0.03, 0.02, 0.12, 0.16, 0.0, 0.14, 0.06, 0.02, 0.04, 0.14, 0.07, 0.09, 0.08, 0.0, 0.02, 0.06, 0.02, 0.07, 0.01, 0.16, 0.01, 0.0, 0.07, 0.0, 0.0, 0.01, 0.0, 0.0, 0.03, 0.13, 0.03, 0.02, 0.1, 0.01, 0.04, 0.01, 0.02, 0.0, 0.0, 0.0, 0.0, 0.0, 0.0, 0.02, 0.0, 0.16, 0.19, 0.0, 0.09, 0.0, 0.02, 0.05, 0.01, 0.0, 0.0, 0.0], "other_optical_frequencies_cm-1": [98, 122, 142, 176, 183, 194, 206, 217, 253, 255, 276, 278, 304, 308, 316, 349, 362, 371, 391, 410, 416, 429, 446, 466, 486, 509, 588, 616, 687, 693], "highest_polar_longitudinal_frequency_cm-1": 737}, "measured": ["Measured: refractive index 1.3714."], "structure": {"cell": {"a": 9.433, "b": 8.188, "c": 4.853}, "sites": [["Li", "4a", 0.1041, 0.0474, 0], ["Li", "4a", 0.1253, 0.6452, 0.4892], ["Li", "4a", 0.1464, 0.4517, 0.994], ["Al", "4a", 0.1285, 0.2597, 0.496], ["F", "4a", 0.0127, 0.4101, 0.6645], ["F", "4a", 0.0241, 0.257, 0.1847], ["F", "4a", 0.0279, 0.0971, 0.6445], ["F", "4a", 0.2255, 0.4334, 0.356], ["F", "4a", 0.237, 0.2659, 0.8009], ["F", "4a", 0.2458, 0.1173, 0.3221]], "relaxed_in": "r²SCAN", "starting_structure": "a calculated one from the Materials Project"}, "ground_state": {"method": "r²SCAN", "program": "dft", "energy_above_hull_meV_per_atom": 0, "magnetic_order": "none"}, "notes_on_the_results": {"notes": ["Of the 5.27 that the ions add to the mean permittivity, 0.61 comes from the vibration at 272 cm⁻¹ (kinetic energy 60% Li and 38% F). The lowest vibration that adds 0.1 or more is at 86 cm⁻¹ (93% F), and adds 0.14. The polar vibrations' mean frequency, weighted by what each adds and taken over inverse squares, is 225 cm⁻¹. That leaves out those under 86 cm⁻¹, which together add only 0.06.", "The lowest optical vibration's kinetic energy is 83% F and 11% Al, and the highest one's 40% Al, 35% F and 25% Li."]}, "run_times": {"this_property": ["r²SCAN DFPT Γ-point phonons, permittivity and Born charges with their ground state (40 atoms, 45 k-points, further k-points of its own for the field's response): 2.6 min on 16 vCPUs (AMD EPYC)."]}}